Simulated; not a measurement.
{"formula": "LiScS2", "space_group": "R-3m", "property": "band gap", "method": {"name": "HSE06, without phonons or spin–orbit coupling, but for the values that name the coupling", "program": "dft", "known_error": "In our tests on 150 semiconductors to which it gave 1 to 4 eV, HSE06 missed the measured gap by 0.3 eV on average, and was up to about 1 eV too narrow in ionic ones."}, "notes": ["Coordinates of k are in the reciprocal axes of the conventional cell."], "values": {"band_gap_eV": 2.52, "gap_type": "indirect", "valence_top_at": "Γ", "conduction_bottom_at": "zone-boundary point k = (0, 0.5, 1)", "least_direct_gap_eV": 3.64, "least_direct_gap_at": "Γ", "band_gap_with_spin_orbit_eV": 2.49}, "structure": {"cell": {"a": 3.691, "c": 18.228}, "sites": [["Li", "3a", 0, 0, 0], ["Sc", "3b", 0, 0, 0.5], ["S", "6c", 0, 0, 0.2466]], "relaxed_in": "r²SCAN", "starting_structure": "a calculated one from the Materials Project"}, "ground_state": {"method": "r²SCAN", "program": "dft", "energy_above_hull_meV_per_atom": 0, "band_gap_eV": 1.87, "magnetic_order": "none"}, "notes_on_the_results": {"notes": ["The gap with spin–orbit coupling is HSE06's, less the 0.03 eV that the coupling takes from the gap in r²SCAN on this structure."]}, "run_times": {"this_property": ["HSE06 single point with band energies (4 atoms, 108 k-points, bands at 2 k-points): 7 s on 16 vCPUs (AMD EPYC).", "r²SCAN+SOC single point with band energies (4 atoms, 108 k-points, with a search for the band edges over many further k-points): 7 s on 4 vCPUs (AMD EPYC).", "Together these used 2.3 vCPU-minutes.", "Of these, the runs added for a study of the band edges with spin–orbit coupling (methods run: r²SCAN+SOC) used 28 vCPU-seconds.", "A calculation may also rest on runs that weren't added for it."]}}